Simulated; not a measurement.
{"formula": "MnNi8", "space_group": "I4/mmm", "property": "magnetic ground state among collinear orders", "method": {"name": "r²SCAN", "program": "dft", "known_error": "On metals of V to Ni other than oxides and halides in our tests, it told rightly whether a magnet has a net moment or is an antiferromagnet in 82 of 96, made strong magnets' net moments 14% too large on average, and gave moments to 13 of 22 that have no magnetic order. Its competing phases and elements may have used one too. Put on one zero, their energies agreed within 0.13 meV per atom in nine of ten, but about one magnetic run in fifty ended in another state."}, "notes": ["The moments are spins alone, and a site's is that within a sphere whose radius is about 0.4 of its atom's shortest bond.", "A label such as Ni1 counts that element's sites, in the structure's order.", "Moments that are too large can reverse the polarisation's sign, as they do in iron.", "In our tests r²SCAN made most magnetic metals' net moments too large, a few by over half. A weak moment can be several times too large, and even a large one may not be real."], "caution": "Some of these results are doubtful; see the notes after them.", "values": {"magnetic_order": "ferromagnetic", "kind_of_order_is_decided_in_this_method": true, "net_moment_μB_per_formula_unit": 9.14, "magnetisation_T": 1.1, "site_moments_μB": {"Mn": 3.5, "Ni1": 0.78, "Ni2": 0.76}, "spin_polarisation_at_fermi_level_percent": -61, "list_of_orders": [{"order": "parallel spins", "energy_meV_per_magnetic_atom": 0}, {"order": "spins opposed in none of the Mn–Mn pairs at 3.50 Å and 1/4 at 5.55 Å", "energy_meV_per_magnetic_atom": 27}, {"order": "spins opposed in half of the Mn–Mn pairs at 3.50 Å and 1/4 at 5.55 Å", "energy_meV_per_magnetic_atom": 51}, {"order": "spins opposed in none of the Mn–Mn pairs at 3.50 Å and half at 5.55 Å", "energy_meV_per_magnetic_atom": 57}, {"order": "spins opposed in all of the Mn–Mn pairs at 3.50 Å and half at 5.55 Å", "energy_meV_per_magnetic_atom": 87}]}, "structure": {"cell": {"a": 7.45, "c": 3.503}, "sites": [["Mn", "2a", 0, 0, 0], ["Ni", "8h", 0.3315, 0.3315, 0], ["Ni", "8i", 0.3353, 0, 0]], "relaxed_in": "r²SCAN", "starting_structure": "a calculated one from the Alexandria database"}, "ground_state": {"method": "r²SCAN", "program": "dft", "energy_above_hull_meV_per_atom": 12}, "notes_on_the_results": {"notes": ["By their coarse meshes of k-points, the list's energies can be several meV off.", "The polarisation is averaged over about 0.1 eV, and is negative since it favours the minority spin.", "This is the lowest state found from eight collinear starts. The list's distances and energies, per Mn or Ni atom, are from rougher runs with fewer k-points, on the structure relaxed from parallel spins. With the two compared states relaxed and with the full k-points, the best other state of short period lies 57 meV per Mn or Ni atom higher. An order that turns over less often, as with two layers up and two down, lies closer to parallel spins, at +27 meV per Mn or Ni atom in the rougher runs, but isn't counted as the best other state. At least one more order whose period is longer than the shortest in its direction lies closer too, and isn't counted either. The list leaves out further states, from +71 up."]}}